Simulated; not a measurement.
{"series": "Ti(CH3)Cl2* → TiCl2* + CH3*, on the clean faces of conductors", "what_changes": "the face", "about": "These values are gathered from the members' own records, and the series may have further members that aren't given here. A pair of members is compared in the methods that have both. The methods disagree on it if two put it in opposite orders, each by more than any stated margin, and it's otherwise too close to tell if one is within that margin. Signs are counted likewise. A percentage is null where the mean size is within the margin. Agreement between methods doesn't show that they're right.", "quantities": [{"quantity": "the reaction's energy, in eV", "methods_and_checks": ["Plane-wave PAW DFT. rev-vdW-DF2 made the structures and vibrations, from starts that learned potentials proposed, and r²SCAN+rVV10, optB88-vdW and RPBE are single points on those structures. optB88-vdW is close kin to rev-vdW-DF2, so their agreement shows little, and RPBE has no dispersion, so it binds large fragments too weakly. A star marks what is adsorbed. Each fragment is alone in its cell on a clean face, where a film that grows is crowded and rough. Energies are electronic, with no zero-point energy unless they say so. Against 9 binding energies of H, O and small molecules on Ru, Rh and Ir, derived from measurements, the mean absolute error was 0.33 eV (29% of the mean size) in rev-vdW-DF2, 0.49 (43%) in r²SCAN+rVV10, 0.33 (29%) in optB88-vdW and 0.29 (25%) in RPBE. In rev-vdW-DF2, all of them were too strong. RPBE's error is mostly that of NH₃ and two alkanes, which it binds too weakly or not at all. In rev-vdW-DF2, 7 differences between them of over 0.2 eV (0.61 on average) were 25% off, and 100% had the right sign. So rev-vdW-DF2 missed our pass mark (0.2 eV and 25%, with differences under 50% off and 85% right in sign). Trends between faces are barely tested. No measured case had a halogen, a precursor or a large ligand, or was on Mo or a compound. In all 26 whole reactions that were checked against tabulated enthalpies (of metal halides, carbonyls and RuO₄), all four methods put the way from the gaseous precursor to the film too far uphill, by a mean 1.6 to 1.9 eV a molecule (47% to 57% of the mean size). Their spread doesn't show this error, and how it's shared among the steps is unknown."], "members": [{"member": "Al₃Ti(110)", "note": "Ti(CH3)Cl2* has a moment in r²SCAN+rVV10 that differs from rev-vdW-DF2's by over 2 μB, so that energy may include the slab's own magnetism.", "rev-vdW-DF2": 0.28, "r²SCAN+rVV10": 0.35, "optB88-vdW": 0.24, "RPBE": 0.08}, {"member": "C49-TiSi₂(021)", "note": "Ti(CH3)Cl2* moves an atom of the slab by 1.48 Å, so it doesn't simply lie on the face as that was cut.", "rev-vdW-DF2": -0.71, "r²SCAN+rVV10": -0.74, "optB88-vdW": -0.63, "RPBE": -0.91}, {"member": "C54-TiSi₂(111)", "rev-vdW-DF2": -0.49, "r²SCAN+rVV10": -0.56, "optB88-vdW": -0.49, "RPBE": -0.68}, {"member": "C54-TiSi₂(131)", "rev-vdW-DF2": -0.16, "r²SCAN+rVV10": -0.14, "optB88-vdW": -0.13, "RPBE": -0.07}, {"member": "TiN(100)", "rev-vdW-DF2": 0.67, "r²SCAN+rVV10": 0.56, "optB88-vdW": 0.59, "RPBE": 0.51}, {"member": "Ti₅Si₃(0001)", "note": "Ti(CH3)Cl2* has no spin in r²SCAN+rVV10, which would make the slab a stronger magnet. Its energy includes rev-vdW-DF2's change with spin less the clean slab's, of -0.03 eV. Ti(CH3)Cl2* had the program's warning on its electronic state: unconfirmed state. TiCl2* has no spin in r²SCAN+rVV10, which would make the slab a stronger magnet. Its energy includes rev-vdW-DF2's change with spin less the clean slab's, of -0.05 eV. TiCl2* had the program's warning on its electronic state: unconfirmed state. CH3* has no spin in r²SCAN+rVV10, which would make the slab a stronger magnet. Its energy includes rev-vdW-DF2's change with spin less the clean slab's, of -0.03 eV. CH3* had the program's warning on its electronic state: unconfirmed state.", "rev-vdW-DF2": -0.63, "r²SCAN+rVV10": -0.61, "optB88-vdW": -0.57, "RPBE": -0.5}, {"member": "γ-TiAl(110)", "note": "Ti(CH3)Cl2* has a moment, but r²SCAN+rVV10 would make the whole slab a magnet. So that method ran without spin, and its energy includes rev-vdW-DF2's change with spin, of -0.01 eV. Ti(CH3)Cl2* has a moment in RPBE that differs from rev-vdW-DF2's by over 2 μB, so that energy may include the slab's own magnetism. TiCl2* has a moment, but r²SCAN+rVV10 would make the whole slab a magnet. So that method ran without spin, and its energy includes rev-vdW-DF2's change with spin, of -0.02 eV. TiCl2* has a moment in RPBE that differs from rev-vdW-DF2's by over 2 μB, so that energy may include the slab's own magnetism.", "rev-vdW-DF2": 0.3, "r²SCAN+rVV10": 0.38, "optB88-vdW": 0.26, "RPBE": 0.08}], "agreement": {"margin": 0.05, "all methods but RPBE": {"on_each_member's_sign": {"agree": 7, "disagree": 0}, "on_each_pair's_order": {"agree": 19, "disagree": 0, "too_close_to_tell": 2}}, "all methods": {"on_each_member's_sign": {"agree": 7, "disagree": 0}, "on_each_pair's_order": {"agree": 19, "disagree": 1, "too_close_to_tell": 1}}, "r²SCAN+rVV10 against rev-vdW-DF2": {"on_each_member's_sign": {"agree": 7, "disagree": 0}, "on_each_pair's_order": {"agree": 19, "disagree": 0, "too_close_to_tell": 2}, "mean_difference": -0.00286, "mean_absolute_difference_as_percent_of_the_mean_size": 12.3, "mean_absolute_difference_in_changes_between_members_as_percent_of_their_mean_size": 13.3}, "optB88-vdW against rev-vdW-DF2": {"on_each_member's_sign": {"agree": 7, "disagree": 0}, "on_each_pair's_order": {"agree": 20, "disagree": 0, "too_close_to_tell": 1}, "mean_difference": 0.00143, "mean_absolute_difference_as_percent_of_the_mean_size": 10.2, "mean_absolute_difference_in_changes_between_members_as_percent_of_their_mean_size": 11.1}, "RPBE against rev-vdW-DF2": {"on_each_member's_sign": {"agree": 7, "disagree": 0}, "on_each_pair's_order": {"agree": 19, "disagree": 1, "too_close_to_tell": 1}, "mean_difference": -0.107, "mean_absolute_difference_as_percent_of_the_mean_size": 36.7, "mean_absolute_difference_in_changes_between_members_as_percent_of_their_mean_size": 24.7}}}, {"quantity": "the barrier, as the rise from the reactants to the highest of them, the top and the products, in eV", "methods_and_checks": ["Plane-wave PAW DFT. rev-vdW-DF2 made the structures and vibrations, from starts that learned potentials proposed, and r²SCAN+rVV10, optB88-vdW and RPBE are single points on those structures. optB88-vdW is close kin to rev-vdW-DF2, so their agreement shows little, and RPBE has no dispersion, so it binds large fragments too weakly. A star marks what is adsorbed. Each fragment is alone in its cell on a clean face, where a film that grows is crowded and rough. Energies are electronic, with no zero-point energy unless they say so. Against 15 barriers of small molecules on Ru, Rh, Ir and NiAl, derived from measurements (three are those of functionals that match molecular beams, one of them RPBE), the mean absolute error was 0.41 eV (46% of the mean size) in rev-vdW-DF2, 0.50 (55%) in r²SCAN+rVV10, 0.35 (39%) in optB88-vdW and 0.16 (18%) in RPBE. On average rev-vdW-DF2 put the 7 from the gas 0.56 eV (77%) too low, the 5 splittings on the surface 0.29 eV (31%) too low and the 3 recombinations 0.28 eV (22%) too high. In rev-vdW-DF2, 29 differences between them of over 0.2 eV (0.87 on average) were 58% off, and 86% had the right sign. So rev-vdW-DF2 missed our pass mark (0.2 eV and 25%, with differences under 50% off and 85% right in sign). RPBE met it. Trends between faces are barely tested. No measured case had a halogen, a precursor or a large ligand, or was on Mo or a silicide. In all 26 whole reactions that were checked against tabulated enthalpies (of metal halides, carbonyls and RuO₄), all four methods put the way from the gaseous precursor to the film too far uphill, by a mean 1.6 to 1.9 eV a molecule (47% to 57% of the mean size). Their spread doesn't show this error, and how it's shared among the steps is unknown."], "members": [{"member": "Al₃Ti(110)", "note": "Ti(CH3)Cl2* has a moment in r²SCAN+rVV10 that differs from rev-vdW-DF2's by over 2 μB, so that energy may include the slab's own magnetism.", "rev-vdW-DF2": 0.53, "r²SCAN+rVV10": 0.56, "optB88-vdW": 0.52, "RPBE": 0.44}, {"member": "C49-TiSi₂(021)", "note": "Ti(CH3)Cl2* moves an atom of the slab by 1.48 Å, so it doesn't simply lie on the face as that was cut.", "rev-vdW-DF2": 0.25, "r²SCAN+rVV10": 0.27, "optB88-vdW": 0.23, "RPBE": 0.0}, {"member": "C54-TiSi₂(111)", "rev-vdW-DF2": 0.06, "r²SCAN+rVV10": 0.0, "optB88-vdW": 0.0, "RPBE": 0.0}, {"member": "C54-TiSi₂(131)", "rev-vdW-DF2": 0.29, "r²SCAN+rVV10": 0.33, "optB88-vdW": 0.34, "RPBE": 0.45}, {"member": "TiN(100)", "rev-vdW-DF2": 1.23, "r²SCAN+rVV10": 1.2, "optB88-vdW": 1.18, "RPBE": 1.27}, {"member": "Ti₅Si₃(0001)", "note": "Ti(CH3)Cl2* has no spin in r²SCAN+rVV10, which would make the slab a stronger magnet. Its energy includes rev-vdW-DF2's change with spin less the clean slab's, of -0.03 eV. Ti(CH3)Cl2* had the program's warning on its electronic state: unconfirmed state. TiCl2* has no spin in r²SCAN+rVV10, which would make the slab a stronger magnet. Its energy includes rev-vdW-DF2's change with spin less the clean slab's, of -0.05 eV. TiCl2* had the program's warning on its electronic state: unconfirmed state. CH3* has no spin in r²SCAN+rVV10, which would make the slab a stronger magnet. Its energy includes rev-vdW-DF2's change with spin less the clean slab's, of -0.03 eV. CH3* had the program's warning on its electronic state: unconfirmed state. The top has no spin in r²SCAN+rVV10, which would make the slab a stronger magnet. Its energy includes rev-vdW-DF2's change with spin less the clean slab's, of -0.03 eV. The top had the program's warning on its electronic state: changed order, unconfirmed state.", "rev-vdW-DF2": 0.58, "r²SCAN+rVV10": 0.67, "optB88-vdW": 0.63, "RPBE": 0.71}, {"member": "γ-TiAl(110)", "note": "The saddle's mode hardly changes the reacting Ti–C distance, so it's mainly another motion, such as a turn, a slide or an approach to the slab. Ti(CH3)Cl2* has a moment, but r²SCAN+rVV10 would make the whole slab a magnet. So that method ran without spin, and its energy includes rev-vdW-DF2's change with spin, of -0.01 eV. Ti(CH3)Cl2* has a moment in RPBE that differs from rev-vdW-DF2's by over 2 μB, so that energy may include the slab's own magnetism. TiCl2* has a moment, but r²SCAN+rVV10 would make the whole slab a magnet. So that method ran without spin, and its energy includes rev-vdW-DF2's change with spin, of -0.02 eV. TiCl2* has a moment in RPBE that differs from rev-vdW-DF2's by over 2 μB, so that energy may include the slab's own magnetism. On a rigid slab the saddle has no imaginary mode, so its lowest one is left out of the rates. The top has a moment, but r²SCAN+rVV10 would make the whole slab a magnet. So that method ran without spin, and its energy includes rev-vdW-DF2's change with spin, of -0.02 eV.", "rev-vdW-DF2": 0.67, "r²SCAN+rVV10": 0.72, "optB88-vdW": 0.66, "RPBE": 0.74}], "agreement": {"margin": 0.05, "all methods but RPBE": {"on_each_member's_sign": {"agree": 6, "disagree": 0, "too_close_to_tell": 1}, "on_each_pair's_order": {"agree": 18, "disagree": 0, "too_close_to_tell": 3}}, "all methods": {"on_each_member's_sign": {"agree": 5, "disagree": 0, "too_close_to_tell": 2}, "on_each_pair's_order": {"agree": 16, "disagree": 0, "too_close_to_tell": 5}}, "r²SCAN+rVV10 against rev-vdW-DF2": {"on_each_member's_sign": {"agree": 6, "disagree": 0, "too_close_to_tell": 1}, "on_each_pair's_order": {"agree": 18, "disagree": 0, "too_close_to_tell": 3}, "mean_difference": 0.02, "mean_absolute_difference_as_percent_of_the_mean_size": 8.9, "mean_absolute_difference_in_changes_between_members_as_percent_of_their_mean_size": 13.6}, "optB88-vdW against rev-vdW-DF2": {"on_each_member's_sign": {"agree": 6, "disagree": 0, "too_close_to_tell": 1}, "on_each_pair's_order": {"agree": 18, "disagree": 0, "too_close_to_tell": 3}, "mean_difference": -0.00714, "mean_absolute_difference_as_percent_of_the_mean_size": 6.9, "mean_absolute_difference_in_changes_between_members_as_percent_of_their_mean_size": 11.6}, "RPBE against rev-vdW-DF2": {"on_each_member's_sign": {"agree": 5, "disagree": 0, "too_close_to_tell": 2}, "on_each_pair's_order": {"agree": 16, "disagree": 0, "too_close_to_tell": 5}, "mean_difference": 0.0, "mean_absolute_difference_as_percent_of_the_mean_size": 22.2, "mean_absolute_difference_in_changes_between_members_as_percent_of_their_mean_size": 38.8}}}]}